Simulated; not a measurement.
{"material": "Fd-3m La₂Hf₂O₇(110) on P6₃/mmc Ti(0001)", "what": "A dielectric film's permittivity, and the inverse capacitance of its ideal interface, calculated in r²SCAN+rVV10", "check_against_measurements": "The interface capacitance from this method failed its check against measurements, so it is only an ideal, abrupt interface's and shouldn't be taken for a real device's. On six measured capacitors it did worse than guessing, being about 60 m²/F too low for two of amorphous Al₂O₃, for which sapphire stood in, and from 7 too low to 9 too high for the others. The permittivities were far better than guessing, but also missed the bars that were set beforehand: the static one through a few crystals with soft modes, and the electronic one narrowly.", "cell": {"method": "Both lattices are from r²SCAN+rVV10 in VASP, and the electrode is strained to fit the film. This is the pair's smallest fit, whose faces needn't be those that would grow. The learned potential PET-MAD, with D3's dispersion, relaxed 32 placings and chose the endings and how the two lie. r²SCAN+rVV10 in our DFT code then relaxed the stack to 0.01 eV/Å, within any symmetry that it nearly had, and with the electrode's last 3 Å held where that potential left it. The DFT runs have no spin. It wasn't searched for unstable modes, and nothing tests whether the two would react.", "film": {"bulk_lattice_lengths_A": [10.736, 10.736, 10.736], "atoms": 132, "thickness_between_outer_atoms_A": 23.7, "plane_at_the_interface_before_relaxing": "1 La and 1 Hf and 2 O"}, "electrode": {"bulk_lattice_lengths_A": [2.93, 2.93, 4.638], "atoms": 55, "thickness_between_outer_atoms_A": 9.4, "plane_at_the_interface_before_relaxing": "11 Ti", "strain_in_the_plane": "+3.1% and −3.3%"}, "shortest_distance_across": "1.95 Å, from the electrode's Ti to the film's O"}, "definitions": "The permittivity is along the film's normal. For a film of thickness t, 1/C per area is t/(ε ε₀) plus this one interface's inverse capacitance, and a capacitor's other interface adds its own. t counts from where the film would begin if all its atoms had the density of its middle, and each Å by which that plane is moved into the film adds 11.29/ε m²/F. A negative value only means that the film acts thinner than t. The added oxide thickness is the same quantity in Å of SiO₂. The electrode's imperfect screening is included. A small part of that, the Fermi level's rise within its bands, was worked out from its levels outside the program. Here t counts from 1.62 Å above the electrode's highest atom. Our DFT code's own output counts t from the input's dielectric_boundary, midway between the two sides, and lacks that small part, so it prints another value.", "with_relaxed_ions": {"method": "r²SCAN+rVV10, on 4×3 k-points with 0.15 eV of Gaussian smearing. A charged sheet over the film draws in 3×10¹² electrons per cm², and the values come from a straight line through the potential's change in the film. The ions relax in its field, at 0 K, with the film free along its normal and in shear but clamped in its plane. Constant forces cancel those that the first relaxation left.", "program": "Our DFT code (PAW, 500 eV)", "known_error": "The permittivity was a median of 4% from measurements at room temperature, on 39 crystals, but four of the five measured above 30 came out 18 to 110% too high. The inverse capacitance failed its check, and in trials on about 40 stacks a thicker film, a tighter relaxation or an electrode's finer k-mesh moved it by up to 0.8 m²/F, but for one that then fell into another structure.", "warnings": ["Some of these results are doubtful; see the notes after them."], "errors_from_the_lines_bend_and_any_leak_alone": {"permittivity": 0.6, "inverse_capacitance_m2_per_F": 0.1}, "static_permittivity": 25.2, "inverse_interface_capacitance_m2_per_F": -0.1, "added_oxide_thickness_A": 0.0, "notes_on_the_results": {"warnings": ["The gate stack's results may be inaccurate because the permittivity varies by 2.5% near the middle of the film. Use a thicker film of one material."]}}, "with_frozen_ions": {"method": "r²SCAN+rVV10, on 4×3 k-points with 0.15 eV of Gaussian smearing. A charged sheet over the film draws in 3×10¹² electrons per cm², and the values come from a straight line through the potential's change in the film. The ions are frozen.", "program": "Our DFT code (PAW, 500 eV)", "known_error": "The permittivity was 5% too high on average, against 36 measured crystals. This inverse capacitance wasn't compared with measurements. A k-mesh twice as fine moved it by up to 0.3 m²/F on ten electrodes. VASP repeated it within 0.5 on five of the six stacks that had a value in both codes.", "errors_from_the_lines_bend_and_any_leak_alone": {"permittivity": 0.01, "inverse_capacitance_m2_per_F": 0.07}, "electronic_permittivity": 4.34, "inverse_interface_capacitance_m2_per_F": -0.2, "added_oxide_thickness_A": -0.1}, "bulk_crystal": {"method": "The dielectric response of the film's bulk crystal in r²SCAN+rVV10, along the film's normal, at 0 K and in a fixed cell", "program": "our DFT code", "known_error": "Against measurements, the electronic value was 5% too high on average (41 crystals). The static one was a median of 5% off (43), but up to 60% too high where a mode is soft, and over three times too high in rutile.", "pressure_at_this_lattice_GPa": 0.4, "static_permittivity": 24.9, "electronic_permittivity": 4.33}, "structure": {"about": "As relaxed above. The first 132 atoms are the film's.", "cell_in_the_plane_A": [[7.592, 0.0], [0.0, 10.736]], "symbols": "O O La Hf O O La La Hf Hf O O O O O O O O O O La La Hf Hf O O O O La La Hf Hf O O O O O O O O O O La La Hf Hf O O O O La La Hf Hf O O O O O O O O O O La La Hf Hf O O O O La La Hf Hf O O O O O O O O O O La La Hf Hf O O O O La La Hf Hf O O O O O O O O O O La La Hf Hf O O O O La La Hf Hf O O O O O O O O La Hf O O Ti Ti Ti Ti Ti Ti Ti Ti Ti Ti Ti Ti Ti Ti Ti Ti Ti Ti Ti Ti Ti Ti Ti Ti Ti Ti Ti Ti Ti Ti Ti Ti Ti Ti Ti Ti Ti Ti Ti Ti Ti Ti Ti Ti Ti Ti Ti Ti Ti Ti Ti Ti Ti Ti Ti", "positions_A": "2.15 2.69 39.99; 5.53 2.69 39.99; 7.64 4.14 39.80; 3.84 3.81 39.66; 5.32 5.32 39.46; 2.36 5.32 39.46; 5.76 1.31 38.02; 1.93 1.31 38.02; 5.65 6.48 37.84; 2.03 6.48 37.84; 7.64 2.87 37.96; 3.84 0.08 37.95; 3.84 7.40 37.91; 0.05 6.04 38.19; 3.84 3.15 37.84; 0.05 10.51 37.95; 5.44 5.25 36.34; 6.11 8.01 36.52; 1.58 8.01 36.52; 2.24 5.25 36.34; 3.84 9.31 36.27; 7.64 3.81 35.89; 3.84 3.89 35.90; 7.64 9.42 36.21; 2.28 2.61 35.65; 1.62 10.64 35.66; 6.06 10.64 35.66; 5.40 2.61 35.65; 1.92 6.73 34.13; 5.76 6.72 34.12; 1.95 1.22 34.12; 5.74 1.22 34.12; 3.84 8.02 34.21; 7.64 5.33 34.12; 7.64 2.12 34.12; 3.84 0.44 34.07; 7.64 8.49 34.19; 3.84 4.85 34.12; 1.61 10.66 32.55; 2.28 2.62 32.57; 5.40 2.62 32.57; 6.07 10.66 32.55; 7.64 4.00 32.20; 3.84 9.35 32.29; 0.05 9.31 32.27; 3.84 3.95 32.22; 6.08 7.97 31.93; 5.40 5.30 31.89; 2.28 5.30 31.89; 1.60 7.97 31.93; 5.74 1.27 30.34; 1.94 1.27 30.34; 5.73 6.65 30.33; 1.95 6.65 30.34; 7.64 2.62 30.33; 3.84 10.67 30.35; 3.84 7.51 30.35; 0.05 5.79 30.34; 3.84 3.10 30.33; 0.05 10.17 30.35; 5.40 5.30 28.78; 6.08 7.99 28.78; 1.61 7.99 28.78; 2.28 5.31 28.78; 3.84 9.33 28.45; 0.04 3.95 28.42; 3.84 3.96 28.43; 0.05 9.33 28.45; 2.28 2.62 28.09; 1.61 10.68 28.10; 6.08 10.68 28.10; 5.40 2.62 28.09; 1.94 6.65 26.55; 5.74 6.65 26.53; 1.94 1.28 26.53; 5.74 1.28 26.54; 3.84 8.00 26.54; 0.05 5.30 26.53; 0.04 2.14 26.53; 3.84 0.42 26.53; 0.05 8.48 26.54; 3.84 4.82 26.54; 1.60 -0.06 24.97; 2.29 2.62 24.97; 5.40 2.61 24.96; 6.08 -0.05 24.96; 0.06 3.97 24.61; 3.84 9.34 24.63; 0.04 9.33 24.64; 3.84 3.96 24.62; 6.07 7.99 24.34; 5.41 5.30 24.33; 2.29 5.31 24.31; 1.60 7.99 24.30; 5.72 1.31 22.80; 1.96 1.30 22.73; 5.75 6.62 22.76; 1.94 6.63 22.77; 0.05 2.62 22.72; 3.85 10.65 22.69; 3.84 7.49 22.76; 0.05 5.80 22.79; 3.82 3.10 22.73; 7.65 10.19 22.71; 5.39 5.28 21.25; 6.10 8.05 21.31; 1.65 7.99 21.19; 2.24 5.29 21.21; 3.92 9.16 20.86; 0.01 4.00 20.75; 3.82 4.05 20.78; 0.07 9.25 20.88; 2.28 2.64 20.46; 1.59 10.66 20.43; 6.12 10.63 20.38; 5.39 2.66 20.51; 1.96 6.52 18.94; 5.62 6.34 18.48; 1.88 1.28 19.03; 5.78 1.33 19.08; 3.89 8.05 18.84; 7.59 5.38 18.99; 7.63 2.10 19.01; 3.84 0.63 18.92; 0.11 8.33 18.94; 3.80 4.99 18.98; 1.52 -0.09 17.40; 6.12 0.16 17.34; 3.95 9.71 17.14; 7.50 9.41 17.30; 6.23 7.92 16.39; 1.59 6.56 16.33; 5.41 4.19 6.00; 6.48 2.94 8.17; 5.46 4.18 10.55; 6.47 2.90 12.98; 5.47 4.24 15.15; 7.48 6.14 6.00; 0.95 4.89 8.17; 7.57 6.04 10.54; 0.95 4.83 13.12; 7.49 6.27 15.41; 2.65 5.17 6.00; 3.72 3.92 8.17; 2.68 5.15 10.56; 3.70 3.98 12.98; 2.70 5.27 15.29; 6.79 9.07 6.00; 0.26 7.82 8.17; 6.96 9.07 10.59; 0.42 7.55 12.76; 6.92 9.01 14.63; 1.96 8.10 6.00; 3.03 6.85 8.17; 2.11 8.05 10.49; 3.10 6.78 12.84; 2.04 8.08 15.00; 4.72 7.12 6.00; 5.79 5.87 8.17; 4.83 7.02 10.50; 5.89 5.83 12.92; 4.82 7.11 15.03; 6.10 1.26 6.00; 7.17 0.01 8.17; 6.14 1.32 10.50; 7.13 0.18 12.77; 6.15 0.95 15.43; 1.27 0.29 6.00; 2.34 9.77 8.17; 1.30 0.36 10.51; 2.08 9.75 12.69; 1.41 0.29 15.35; 4.03 10.05 6.00; 5.10 8.80 8.17; 4.08 10.11 10.57; 5.09 8.62 12.64; 4.00 10.11 14.48; 0.58 3.22 6.00; 1.65 1.97 8.17; 0.62 3.23 10.57; 1.72 1.91 12.93; 0.60 3.08 15.18; 3.34 2.24 6.00; 4.41 0.99 8.17; 3.36 2.31 10.49; 4.41 1.19 12.70; 3.46 2.23 15.08"}, "notes_on_the_results": {"warnings": ["At the interface, 1 O of the film's atoms lost at least half of their bonds within it."]}, "run_times": ["structure search with the learned potential PET-MAD and D3 (187 atoms): 501 s on 16 vCPUs (Intel Xeon).", "r²SCAN+rVV10 relaxation of the stack in our DFT code (187 atoms): 2,645 s on 32 vCPUs (AMD EPYC).", "r²SCAN+rVV10 gating of the stack with frozen ions in our DFT code (187 atoms): 1,324 s on 60 vCPUs (Intel Xeon).", "r²SCAN+rVV10 gating of the stack with relaxed ions in our DFT code (187 atoms): 7,772 s on 60 vCPUs (Intel Xeon).", "r²SCAN+rVV10 dielectric response of the bulk crystal in our DFT code (22 atoms): 177 s on 16 vCPUs (AMD EPYC)."]}